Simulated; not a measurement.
{"formula": "Rb6AlP3", "space_group": "P2_1/m", "property": "spin–orbit splittings at the band edges", "method": {"name": "r²SCAN with spin–orbit coupling", "program": "dft", "known_error": "In our tests on 11 semiconductors with no atom heavier than tellurium, r²SCAN's split-off energies were typically 5% under the measured ones (in Carrier and Wei, arXiv:cond-mat/0403409), while its gaps are usually too narrow, and its spin splittings have had only one test against measurement (Sakano et al., arXiv:1205.3005)."}, "notes": ["The bands, and so the gap, were made self-consistent with spin–orbit coupling, with no atom moved.", "The crystal has an inversion, which with time reversal keeps every level twofold, so no band's spins are split.", "Coordinates of k are in the reciprocal axes of the conventional cell."], "caution": "The crystal's structure or ground state is in some doubt; see the notes after the results.", "values": {"r²SCAN_gap_without_the_coupling_eV": 0.98, "r²SCAN_gap_with_the_coupling_eV": 0.98, "valence_top_at": "zone-boundary point k = (0.5, 0, 0)", "conduction_bottom_at": "Γ", "valence_spin_splitting_meV": 0, "valence_spin_splitting_coefficient_α_eV_Å": 0, "conduction_spin_splitting_meV": 0, "conduction_spin_splitting_coefficient_α_eV_Å": 0}, "structure": {"cell": {"a": 9.739, "b": 5.848, "c": 11.35, "beta": 100.82}, "sites": [["Rb", "2e", 0.039, 0.25, 0.0732], ["Rb", "2e", 0.0551, 0.25, 0.4564], ["Rb", "2e", 0.3666, 0.25, 0.9809], ["Rb", "2e", 0.3878, 0.25, 0.3274], ["Rb", "2e", 0.403, 0.25, 0.6333], ["Rb", "2e", 0.7553, 0.25, 0.2211], ["Al", "2e", 0.825, 0.25, 0.721], ["P", "2e", 0.0673, 0.25, 0.7699], ["P", "2e", 0.687, 0.25, 0.8729], ["P", "2e", 0.7139, 0.25, 0.5203]], "relaxed_in": "r²SCAN+rVV10", "starting_structure": "a guess, made by putting other elements into another crystal's structure, and relaxing or resizing it with learned potentials"}, "ground_state": {"method": "r²SCAN+rVV10", "program": "dft", "energy_above_hull_meV_per_atom": 0, "magnetic_order": "none"}, "notes_on_the_results": {"notes": ["Without the coupling, neither edge is a threefold level that lies clear of the other bands, so no split-off energy is given.", "The remaining notes are on the crystal's structure and ground state.", "At its size, the gap in r²SCAN+rVV10 is typically 20 to 40% too narrow, by our tests, and can be under half the real one."]}, "run_times": {"this_property": ["r²SCAN single point (20 atoms, 18 k-points): 25 s on 4 vCPUs (Intel Xeon).", "r²SCAN single point (20 atoms, 72 k-points): 11 s on 16 vCPUs (Intel Xeon).", "r²SCAN single point with band energies, 2 runs (20 atoms, 18 k-points): 9 s (bands at 21 k-points) and 14 s (bands at 47 k-points) on 16 vCPUs (Intel Xeon).", "r²SCAN+SOC single point with band energies (20 atoms, 18 k-points, with a search for the band edges over many further k-points): 23 s on 16 vCPUs (Intel Xeon).", "Together these used 17 vCPU-minutes."]}}